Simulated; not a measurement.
{"formula": "BaB6", "space_group": "Pm-3m", "property": "relaxed structure and ground state", "method": {"name": "BLYP", "program": "dft", "in_general": "The crystal is relaxed with density functional theory in a plane-wave PAW code, using BLYP, a GGA functional, with spin. DFT starts from a learned potential's guess (PET-MAD or PET-OMat) where that lies near the starting structure, and from the starting structure too where the guess goes far. A few collinear magnetic orders are tried wherever a moment survives, and the relaxation keeps the starting symmetry unless such an order lowers it. All this is at 0 K, for perfectly ordered crystals, without zero-point energy, spin–orbit coupling, a Hubbard U or long-range dispersion forces."}, "values": {"volume_Å3_per_atom": 11.39, "density_g_per_cm3": 4.21, "formation_energy_eV_per_atom": -0.456, "band_gap_eV": 0.11, "least_direct_gap_eV": 0.11, "magnetic_order": "none"}, "structure": {"cell": {"a": 4.304}, "sites": [["Ba", "1a", 0, 0, 0], ["B", "6f", 0.2061, 0.5, 0.5]], "relaxed_in": "BLYP", "starting_structure": "a measured one from the Crystallography Open Database", "before_relaxation": {"space_group": "Pm-3m", "cell": {"a": 4.268}, "sites": [["Ba", "1a", 0, 0, 0], ["B", "6f", 0.207, 0.5, 0.5]]}}, "measured": ["Measured at an unlisted temperature: a = 4.268 Å (Comptes Rendus Hebdomadaires des Seances de l'Academie des Sciences 234, 2621, 1952; COD 1009052). The relaxed volume is 2.5% larger. In the measured cell, the relaxed fractional coordinates put every atom within 0.01 Å of its measured place."], "notes_on_the_results": {"notes": ["Relaxed BaB₆: space group Pm-3m, 7 atoms in the primitive cell, 11.39 Å³ per atom, 4.21 g/cm³", "Neighbours: Ba has 24 B at 3.17 Å. B has 5 B (1 at 1.77 and 4 at 1.79 Å) and 4 Ba at 3.17 Å.", "Formation energy: −0.456 eV per atom, from bcc Ba (space group Im-3m) and α-rhombohedral B (space group R-3m).", "Magnetism: no moments survive from a start with parallel spins.", "Band gap (BLYP): 0.11 eV, direct, at X."]}, "run_times": {"this_calculation": ["BLYP single point, 4 runs (7 atoms): from 2 s (500 k-points) to 3 s (128 k-points, spin-polarised, light settings) on 4 vCPUs (Intel Xeon), summing to 10 s.", "BLYP relaxation (7 atoms, 256 k-points, 6 steps): 13 s on 4 vCPUs (Intel Xeon).", "BLYP single point with band energies, 3 runs (7 atoms, 7×7×7 k-mesh): from 3 s (bands at 69 k-points) to 3 s (bands at 4 k-points) on 4 vCPUs (Intel Xeon), summing to 9 s.", "Together these used 2.1 vCPU-minutes."]}}